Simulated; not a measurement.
{"formula": "Pa2O2Se", "space_group": "P-3m1", "property": "Bader charges", "method": {"name": "r²SCAN, with Bader's analysis of the density", "program": "our DFT code", "known_error": "In our tests on over 100 crystals, our DFT code's and VASP's mean charges of an element differed by 0.01 e in the median, and by about 0.3 e at most, in perchlorates, where our DFT code's match a calculation with all the electrons."}, "notes": ["A Bader charge is not an oxidation state: in a salt it's usually smaller, and in an alloy it also counts how the atoms share the space.", "Our own script averages the atoms' charges, and gives any maximum of the density on a bond between two like atoms of a non-metal or metalloid to those atoms.", "Electrons between the atoms, as in an electride, count as an atom's unless the density has a maximum there.", "The values leave out spin–orbit coupling.", "The remaining notes are on the crystal's structure and ground state.", "Few compounds of Pa have been made, so a missing competing phase is likelier than usual.", "A partly filled 5f shell has several states in r²SCAN, and a calculation can end in one that is up to 0.1 eV per atom above the lowest, with another gap and another ranking of the magnetic orders."], "caution": "The crystal's structure or ground state is in some doubt; see the notes after the results.", "values": {"mean_charges_e": {"Pa": 2.11, "O": -1.39, "Se": -1.44}, "mean_basin_volumes_Å3": {"Pa": 19.9, "O": 11.5, "Se": 26.7}}, "structure": {"cell": {"a": 3.892, "c": 6.825}, "sites": [["Pa", "2d", "1/3", "2/3", 0.2859], ["O", "2d", "1/3", "2/3", 0.6264], ["Se", "1a", 0, 0, 0]], "relaxed_in": "r²SCAN", "starting_structure": "a calculated one from the Alexandria database"}, "ground_state": {"method": "r²SCAN", "program": "our DFT code", "energy_above_hull_meV_per_atom": 0, "magnetic_order": "antiferromagnetic"}, "notes_on_the_results": {"notes": ["The remaining notes are on the crystal's structure and ground state.", "The ground state's moments on protactinium are the spins alone, without the orbital moments that spin–orbit coupling brings. The real moments on protactinium, and their order, may be quite different, or they may vanish.", "Only some starts reach its moments, and DFT often gives such a metal moments that the real one lacks, so this one's may not be real.", "r²SCAN puts the filled 5f levels of protactinium too high and the empty ones too low, which can close a gap. Such salts are usually insulators, so the real crystal may well have a gap.", "Spin–orbit coupling takes the ground state's density of states at the Fermi level from 0.71 to 1.28 per eV per atom. So large a change may come from a sharp peak, and is then unreliable.", "Spin–orbit coupling takes the ground state's largest spin moment from 0.33 to 0.08 μB."]}, "run_times": {"this_property": ["Our DFT code, r²SCAN single point with Bader charges (10 atoms, 768 k-points, spin-polarised): 2.3 min on 16 vCPUs (Intel Xeon)."]}}